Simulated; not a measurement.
{"conductor": "Ru (hcp)", "boundary": "(22-45)[1-100] symmetric tilt boundary", "disorientation_deg": 77, "series": ["The resistance of grain boundaries in Ru (hcp): symmetric tilt about [1-100]", "The resistance of the (22-45)[1-100] symmetric tilt boundary in hcp conductors"], "method": "Landauer transmission at zero bias between two semi-infinite perfect crystals, from plane-wave PAW DFT in our DFT code, in r²SCAN, PBEsol and LAK (the meta-GGA of Lebeda, Aschebrock and Kümmel), all on one structure. The junction's potential comes from a slab of 182 atoms, with about 15 Å or more of each crystal, k-points that span 38 Å or more, a Gaussian smearing of 0.1 eV and no search for lower electronic states. The program then solved that slab again with Fermi–Dirac occupations at 300 K, on k-points that it chose for an error of 1% in the resistance (130 inequivalent ones in r²SCAN, where the table of runs counts the first run's). Each crystal's potential comes from a bulk run of its own. The plane waves fade out smoothly around 450 eV in r²SCAN, 360 eV in PBEsol and 570 eV in LAK. The conductance per area, G, is averaged over the electrons' energies at 300 K, with the atoms at rest, and is summed over 486 inequivalent k-points in r²SCAN, which the program refined. With G₁ and G₂ the perfect crystals' ballistic conductances, the specific resistance is 1/G − (1/G₁ + 1/G₂)/2, a formula that takes the arriving electrons' directions to be randomised. 1 fΩ m² is 10⁻¹⁵ Ω m².", "structure_found_by": "The clean boundary is flat, ordered and at 0 K. 807 trials on interatomic potentials, ranked by the learned potential PET-MAD, proposed its forms. r²SCAN relaxed the best in a periodic bicrystal, whose boundaries are about 12 Å apart, and this is the lowest that ended soundly, or the simplest that ties with it. It was then set between two perfect crystals at r²SCAN's lattice, which were held at the offset of that bicrystal's grains, and r²SCAN relaxed the 18 Å between them again, in a slab with about 7 Å or more of each.", "tests": "On 15 ordered grain boundaries in 11 conductors, 25 Å of each crystal in the slab changed the resistance by at most 0.5%. Relaxing a region about 10 Å thicker around each of those boundaries changed its resistance by at most 2%. As a second code, SIESTA with TBtrans repeated 200 of our smaller ordered boundaries in PBEsol, on the same structures and by the same formula. Of those, 95 had a guest, and 183 were drawn at random. It gave no result on 2 more. Our DFT code's whole resistance differed from SIESTA's by a median 1.3%, and by at most 20%.", "lab_check": "This method missed its lab check. As a share of what measured polycrystals show for each boundary crossed, which is itself uncertain by up to twofold, the median resistance of clean coincidence boundaries was about 90% in Al, 20% in Cu and 20% in Ni. Against less certain measurements it was about 50% in Au and 80% in Mo. Aluminium's coherent twin resisted 9 times as much as in its one measurement, in each of two programs. Earlier studies by this method missed too, as real boundaries in bulk metals resisted more than the calculated ones.", "doubts": ["Some of these results are doubtful; see the notes after them."], "results": {"r²SCAN": {"specific_resistance_fOhm_m2": 0.602, "conductance_per_fOhm_m2": 0.8444, "perfect_crystal's_ballistic_conductance_per_fOhm_m2": 1.72, "percent_of_channels_reflected": 50.8, "program's_estimate_of_the_k_sum's_error_in_the_conductance_percent": 0.9}, "PBEsol": {"specific_resistance_fOhm_m2": 0.602, "conductance_per_fOhm_m2": 0.843, "perfect_crystal's_ballistic_conductance_per_fOhm_m2": 1.71, "percent_of_channels_reflected": 50.7, "program's_estimate_of_the_k_sum's_error_in_the_conductance_percent": 0.9}, "LAK": {"specific_resistance_fOhm_m2": 0.609, "conductance_per_fOhm_m2": 0.8405, "perfect_crystal's_ballistic_conductance_per_fOhm_m2": 1.72, "percent_of_channels_reflected": 51.2, "program's_estimate_of_the_k_sum's_error_in_the_conductance_percent": 0.8}}, "range_across_methods_as_percent_of_their_mean": 1.3, "resistivity_that_one_such_boundary_across_a_line_every_10_nm_would_add_uOhm_cm": {"r²SCAN": 6.02, "PBEsol": 6.02, "LAK": 6.09}, "copper_calculated_likewise": {"boundary": "Σ5 (210)[001] symmetric tilt boundary", "specific_resistance_fOhm_m2": {"r²SCAN": 0.142, "PBEsol": 0.14, "LAK": 0.146}, "this_boundary's_over_that": {"r²SCAN": 4.2, "PBEsol": 4.3, "LAK": 4.2}}, "the_boundary": {"about": "In r²SCAN, for the clean boundary in the periodic bicrystal. A bond joins atoms within 3.24 Å. An atom is disturbed if its neighbours lie, as a root mean square, over a tenth of the shortest bond from their places in either grain.", "lattice_constants_A": [2.704, 2.704, 4.262], "energy_J_m2": 1.995, "excess_volume_A3_per_A2": 0.3, "repeat's_area_A2": 51.0, "the_boundary's_plane_is": "a mirror", "disturbed_atoms_per_nm2": 27.5, "net_bonds_missing_per_nm2": 11.8, "shortest_distances_A": {"bicrystal": {"Ru–Ru": 2.29}, "bulk": {"Ru–Ru": 2.64}}}, "its_electrons": {"method": "r²SCAN", "percent_reflected_at_0.15_eV_below_the_Fermi_level_at_it_and_0.15_eV_above": [50, 51, 51], "least_and_most_Bader_charge_e": {"between_the_crystals": {"Ru": [-0.03, 0.02]}, "in_the_lower_crystal": {"Ru": 0.0}}}, "structure": {"repeat_in_the_plane_A": [[4.6836, 0.0, 0.0], [-2.3418, 10.8798, 0.0]], "lower_crystal": {"fills_the_heights_below_A": 3.327, "vectors_A": [[4.6836, 0.0, 0.0], [2.3418, 10.8798, 0.0], [0.0, -5.0199, 0.5297]], "atoms_A": [["Ru", 1.561, 6.695, 6.108], ["Ru", 3.122, 5.025, 7.432]]}, "atoms_between_A": [["Ru", 1.559, 10.035, 3.462], ["Ru", 0.78, 7.517, 3.722], ["Ru", 1.564, 5.011, 3.989], ["Ru", 0.777, 2.519, 4.249], ["Ru", 1.561, 0.009, 4.518], ["Ru", -1.562, 8.367, 4.779], ["Ru", -0.783, 5.849, 5.05], ["Ru", 3.126, 3.356, 5.319], ["Ru", 3.902, 0.86, 5.576], ["Ru", 0.778, 9.204, 5.836], ["Ru", 1.56, 6.679, 6.115], ["Ru", 0.78, 4.186, 6.392], ["Ru", 1.562, 1.699, 6.634], ["Ru", -1.572, 10.042, 6.869], ["Ru", -0.775, 7.508, 7.15], ["Ru", 3.118, 5.016, 7.453], ["Ru", 3.895, 2.554, 7.743], ["Ru", 3.128, 0.038, 7.93], ["Ru", 1.561, 8.359, 8.185], ["Ru", 0.76, 5.833, 8.518], ["Ru", 1.567, 3.393, 8.823], ["Ru", 0.781, 0.886, 8.98], ["Ru", -0.758, 9.221, 9.159], ["Ru", 3.094, 6.617, 9.575], ["Ru", -0.763, 4.206, 9.998], ["Ru", 3.118, 1.72, 10.13], ["Ru", 1.564, 10.064, 10.241], ["Ru", 0.73, 7.504, 10.585], ["Ru", 1.585, 5.049, 11.133], ["Ru", 0.786, 2.523, 11.213], ["Ru", 1.546, -0.002, 11.249], ["Ru", -1.615, 8.339, 11.337], ["Ru", 0.72, 9.187, 12.48], ["Ru", 3.903, 0.789, 12.48], ["Ru", 3.141, 3.353, 12.48], ["Ru", -0.685, 5.873, 12.48], ["Ru", -1.615, 8.339, 13.624], ["Ru", 1.546, -0.002, 13.712], ["Ru", 0.786, 2.523, 13.748], ["Ru", 1.585, 5.049, 13.827], ["Ru", 0.73, 7.504, 14.375], ["Ru", 1.564, 10.064, 14.719], ["Ru", 3.118, 1.72, 14.831], ["Ru", -0.763, 4.206, 14.963], ["Ru", 3.094, 6.617, 15.386], ["Ru", -0.758, 9.221, 15.802], ["Ru", 0.781, 0.886, 15.981], ["Ru", 1.567, 3.393, 16.137], ["Ru", 0.76, 5.833, 16.442], ["Ru", 1.561, 8.359, 16.776], ["Ru", 3.128, 0.038, 17.03], ["Ru", 3.895, 2.554, 17.217], ["Ru", 3.118, 5.016, 17.508], ["Ru", -0.775, 7.508, 17.811], ["Ru", -1.572, 10.042, 18.091], ["Ru", 1.562, 1.699, 18.327], ["Ru", 0.78, 4.186, 18.568], ["Ru", 1.56, 6.679, 18.846], ["Ru", 0.778, 9.204, 19.125], ["Ru", 3.902, 0.86, 19.385], ["Ru", 3.126, 3.356, 19.641], ["Ru", -0.783, 5.849, 19.91], ["Ru", -1.562, 8.367, 20.181], ["Ru", 1.561, 0.009, 20.443], ["Ru", 0.777, 2.519, 20.711], ["Ru", 1.564, 5.011, 20.972], ["Ru", 0.78, 7.517, 21.238], ["Ru", 1.559, 10.035, 21.498]], "upper_crystal": {"fills_the_heights_above_A": 21.634, "vectors_A": [[-4.6836, 0.0, 0.0], [-2.3418, -10.8798, 0.0], [0.0, 5.0199, 0.5297]], "atoms_A": [["Ru", 0.781, 4.185, 18.588], ["Ru", -0.781, 5.855, 19.912]]}}, "notes_on_the_results": {"doubts": ["In the transmission's longer slab r²SCAN leaves a force of 0.12 eV/Å on a relaxed atom."]}, "run_times": ["r²SCAN relaxation between two leads, in our DFT code (120 atoms): 15 s on one H200.", "r²SCAN transmission in our DFT code (182 atoms): 641 s on one H200.", "PBEsol transmission in our DFT code (182 atoms): 492 s on one H200.", "LAK transmission in our DFT code (182 atoms): 3,556 s on one H200."]}